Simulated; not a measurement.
{"formula": "SrAu2O4", "space_group": "I4_1/a", "property": "relaxed structure and formation energy", "method": {"name": "r²SCAN", "program": "our DFT code", "known_error": "On oxides and halides in our tests, it missed measured formation enthalpies by 0.07 eV per atom and volumes by 1% on average. Its competing phases and elements may have used any of our builds. Put on one zero, their energies agreed within 0.13 meV per atom in nine of ten, but about one magnetic run in fifty ended in another state."}, "notes": ["A learned potential took the relaxation's first steps, and DFT finished it. No distortion of lower symmetry was looked for, except any that an order of spins or orbitals brings, so the crystal may be unstable against one.", "The values with spin–orbit coupling rest on a further run, with no atom moved. All the others leave it out. In our tests on six compounds, our DFT code and VASP differed by 0.01 eV per atom on average in the coupling's effect on the formation energy.", "The hull is built from a list of measured and predicted phases of these elements, in the same method. Most of those were relaxed by a learned potential and then loosely by DFT, which in a few left the potential's cell as it was.", "In our tests the cohesive energies of 22 transition metals missed by 0.4 eV per atom on average, and a compound carries its elements' errors in proportion.", "The formation energy is relative to fcc Sr (ferromagnetic in r²SCAN, unlike the real metal; the moments lower that metal by about 8 meV per Sr atom), fcc Au and O₂ molecules.", "Our list of phases has no other structure of this formula, so none was compared.", "In our tests on compounds of Rh, Ir, Pd, Pt or Au with oxygen or a halogen, the gap in r²SCAN was typically 30 to 50% narrower than HSE06's, which may itself be too wide.", "With spin–orbit coupling a gap in r²SCAN is usually too narrow, so it needn't be nearer the real one than the gap without."], "values": {"formation_energy_eV_per_atom": -1.245, "energy_above_hull_meV_per_atom": 0, "cohesive_energy_eV_per_atom": 4.1, "band_gap_eV": 1.95, "gap_is_direct": false, "least_direct_gap_eV": 1.98, "density_g_per_cm3": 9.22, "volume_Å3_per_atom": 14.04, "magnetic_order": "none", "formation_energy_with_spin_orbit_eV_per_atom": -1.271, "band_gap_with_spin_orbit_eV": 1.84, "least_direct_gap_with_spin_orbit_eV": 1.84, "dimensions_of_bonding": 3, "is_polar": false, "nearest_neighbours_Å": {"Au–O": 2.01, "Sr–O": 2.61}, "neighbours": {"Sr": "8 O (4 at 2.61 and 4 at 2.64 Å) [distorted SrO₈ triangular dodecahedron]", "Au": "4 O at 2.01 Å [AuO₄ square, angles 85 to 95°]", "O": "2 Au at 2.01 Å (114° apart) and 2 Sr at 2.61 and 2.64 Å"}, "shortest_distances_of_other_pairs_Å": {"Au–Au": 3.11, "Sr–Au": 3.7}, "lowest_mixture_of_other_formulas": [{"formula": "Au2O3", "space_group": "Fdd2", "share_of_atoms": 0.571, "formation_energy_eV_per_atom": -0.144, "structure_is_from": "the Materials Project"}, {"formula": "Sr5Au2O8", "space_group": "I4/mmm", "share_of_atoms": 0.429, "formation_energy_eV_per_atom": -2.2, "structure_is_from": "the Materials Project"}], "energy_above_that_mixture_meV_per_atom": -220}, "measured": ["Measured at an unlisted temperature: a = 6.182 Å and c = 10.170 Å (Krämer and Jansen, Journal of Solid State Chemistry, 1995; COD 1510452). The relaxed volume is 1.2% larger. In the measured cell, the relaxed fractional coordinates put every atom within 0.11 Å of its measured place.", "Measured: volume 13.88 Å³/atom (diffraction)."], "structure": {"origin_choice": 2, "cell": {"a": 6.213, "c": 10.188}, "sites": [["Sr", "4a", 0, 0.25, 0.125], ["Au", "8d", 0, 0, 0.5], ["O", "16f", 0.151, 0.4692, 0.3268]], "relaxed_in": "r²SCAN", "before_relaxation": {"source": "a measured one from the Crystallography Open Database", "space_group": "I4_1/a", "origin_choice": 2, "cell": {"a": 6.182, "c": 10.17}, "sites": [["Sr", "4a", 0, 0.25, 0.125], ["Au", "8d", 0, 0, 0.5], ["O", "16f", 0.1375, 0.4769, 0.3233]]}}, "notes_on_the_results": {"notes": ["Through its 8 O, Sr shares edges with 4 Sr and 4 Au, and corners with 8 Au. Through its 4 O, Au shares edges with 2 Sr, and corners with 4 Sr and 4 Au (Au–O–Au 114°).", "The relaxed crystal is itself among the listed phases, one from the Materials Project, and the Materials Project or the COD lists a sample in its space group.", "No moments survive from a start with parallel spins.", "The band gap is indirect, from the zone-boundary point k = (0.5, 0, 0.5) to a point near k = (0, 0, 0.41). The least direct gap lies at Γ. Here k is in the reciprocal axes of the conventional cell."]}, "run_times": {"relaxation_and_ground_state": ["Our DFT code, r²SCAN single point, 3 runs (14 atoms): from 7 s (32 k-points) to 36 s (4×4×4 k-mesh, spin-polarised) on 4 vCPUs, summing to 51 s.", "Our DFT code, r²SCAN relaxation (14 atoms, 4×4×4 k-mesh, 5 steps): 13 s on 4 vCPUs (Intel Xeon 6975P-C).", "Our DFT code, r²SCAN single point with band energies, 2 runs (14 atoms, 4×4×4 k-mesh): 7 s (bands at 45 k-points) and 11 s (bands at 30 k-points) on 4 vCPUs.", "Our DFT code, r²SCAN+SOC single point with band energies, 2 runs (14 atoms, 32 k-points): 18 s (bands at 9 k-points) and 92 s (with a search for the band edges over many further k-points) on 4 vCPUs.", "Together these used 13 vCPU-minutes."]}}